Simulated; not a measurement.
{"formula": "Ba3BiTe", "space_group": "P2_1/m", "property": "Bader charges", "method": {"name": "r²SCAN+rVV10, with Bader's analysis of the density", "program": "our DFT code", "known_error": "In our tests on over 100 crystals, our DFT code's and VASP's mean charges of an element differed by 0.01 e in the median, and by about 0.3 e at most, in perchlorates, where our DFT code's match a calculation with all the electrons."}, "notes": ["Sites are numbered by element in the order of the structure's list, and are given only where an element's atoms differ by 0.05 e or more.", "A Bader charge is not an oxidation state: in a salt it's usually smaller, and in an alloy it also counts how the atoms share the space.", "Our own script averages the atoms' charges, and gives any maximum of the density on a bond between two like atoms of a non-metal or metalloid to those atoms.", "The values leave out spin–orbit coupling.", "The remaining notes are on the crystal's structure and ground state.", "r²SCAN+rVV10 can give a metal moments that are too large, or that the real one lacks, and can choose the wrong order."], "caution": "Some of these results are doubtful; see the notes after them.", "values": {"mean_charges_e": null}, "structure": {"cell": {"a": 10.205, "b": 4.824, "c": 10.245, "beta": 103.38}, "sites": [["Ba", "2e", 0.0813, 0.25, 0.3227], ["Ba", "2e", 0.2886, 0.25, 0.0135], ["Ba", "2e", 0.5945, 0.25, 0.3621], ["Bi", "2e", 0.6728, 0.25, 0.7235], ["Te", "2e", 0.1655, 0.25, 0.6704]], "relaxed_in": "r²SCAN+rVV10", "starting_structure": "a calculated one from the Alexandria database"}, "ground_state": {"method": "r²SCAN+rVV10", "program": "our DFT code", "energy_above_hull_meV_per_atom": 110, "magnetic_order": "ferromagnetic", "kind_of_order_is_decided_in_this_method": false}, "notes_on_the_results": {"notes": ["A run for this analysis departs from the ground state's: a moment differs by 0.36 μB. So one of the two isn't converged, or they are in different states. For that reason its figures, which follow, don't count as the crystal's values.", "Bader charges, in e, as each element's mean: Ba +1.13, Bi −1.92 and Te −1.48.", "Where an element's atoms differ, their charges by site are: Ba1 +1.29, Ba2 +0.85 and Ba3 +1.26.", "The atoms' regions have mean volumes, in Å³, of: Ba 40.2, Bi 66.6 and Te 58.1.", "The remaining notes are on the crystal's structure and ground state.", "The magnetic order is undecided, since a rougher run with opposed spins, which are slight within the atomic spheres, ended near or below parallel spins and wasn't followed up.", "Spin–orbit coupling takes the ground state's density of states at the Fermi level from 0.25 to 0.18 per eV per atom."]}, "run_times": {"this_property": ["Our DFT code, r²SCAN+rVV10 single point with Bader charges (10 atoms, 180 k-points, spin-polarised): 2.3 min on 16 vCPUs (Intel Xeon)."]}}